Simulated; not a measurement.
{"series": "decomposition of an adsorbed fragment, as the reaction changes (crystal: AlN; face: (10-10); cover of the other sites: none; site: two bonded surface atoms; group's atom: the anion; other atom's group: H)", "what_changes": "the reaction", "about": "These values are gathered from the members' own records, and the series may have further members that aren't given here. A pair of members is compared in the methods that have both. The methods disagree on it if two put it in opposite orders, each by more than any stated margin, and it's otherwise too close to tell if one is within that margin. Signs are counted likewise. A percentage is null where the mean size is within the margin. Agreement between methods doesn't show that they're right.", "quantities": [{"quantity": "the barrier from the lowest earlier minimum on the surface to the saddle, in eV", "methods_and_checks": ["Plane-wave PAW DFT on slabs in VASP 6.6.1, with no zero-point terms. A learned potential proposed the structures, r²SCAN+rVV10 converged them, and any other method is a single point on those. This sort of step missed our check against measurements. Against a barrier that we estimated from the measured lifetime of SiH₃ on Si(001) and an assumed prefactor, with zero-point terms added and the lowest of our mechanisms, r²SCAN+rVV10 was 0.34 eV too low (36% of its size). On the same structures the error was 0.34 eV (37%) in HSE06-D3(BJ), 0.53 eV (56%) in rev-vdW-DF2, 0.40 eV (43%) in RPBE. These checks, and any counts of repeated searches, are from calculations in our DFT code, another code. On our DFT code's structures for 81 cases, VASP's barriers and energies differed from that code's by a mean 0.016 eV in r²SCAN+rVV10 (1.4% of their mean size), by 0.009 eV or less in HSE06-D3(BJ) and RPBE (under 1%), and by 0.031 eV in rev-vdW-DF2 (3%). In the 38 quickest of 64 cases that were repeated whole, r²SCAN+rVV10's values differed by a median 0.013 eV (1%). But three of those searches ended with another path or site, and had values up to fourfold, or 1.5 eV, apart. RPBE has no dispersion term, so can put a state that dispersion binds, as it does a large adsorbed molecule, far too high. The methods' agreement is therefore also counted without it."], "members": [{"member": "Al(CH₃)₂* → AlCH₃* + CH₃*, at two bonded surface atoms (Al–H and N–Al(CH₃)₂)", "r²SCAN+rVV10": 0.15, "HSE06-D3(BJ)": 0.16, "rev-vdW-DF2": 0.14, "RPBE": 0.21}, {"member": "GaCl₂* → GaCl* + Cl*, at two bonded surface atoms (Al–H and N–GaCl₂)", "note": "Its own record lists a doubt. ", "r²SCAN+rVV10": 0.19, "HSE06-D3(BJ)": 0.18, "rev-vdW-DF2": 0.14, "RPBE": 0.09}, {"member": "In(CH₃)₂* → InCH₃* + CH₃*, at two bonded surface atoms (Al–H and N–In(CH₃)₂)", "note": "Its own record lists a doubt. Its saddle is very loose, or another motion's.", "r²SCAN+rVV10": 0.09, "HSE06-D3(BJ)": 0.11, "rev-vdW-DF2": 0.1, "RPBE": 0.15}, {"member": "SiH₃* → SiH₂* + H*, at two bonded surface atoms (Al–H and N–SiH₃)", "r²SCAN+rVV10": 1.32, "HSE06-D3(BJ)": 1.28, "rev-vdW-DF2": 1.15, "RPBE": 1.15}], "agreement": {"margin": 0.03, "all methods but RPBE": {"on_each_member's_sign": {"agree": 4, "disagree": 0}, "on_each_pair's_order": {"agree": 5, "disagree": 0, "too_close_to_tell": 1}}, "all methods": {"on_each_member's_sign": {"agree": 4, "disagree": 0}, "on_each_pair's_order": {"agree": 4, "disagree": 2}}, "HSE06-D3(BJ) against r²SCAN+rVV10": {"on_each_member's_sign": {"agree": 4, "disagree": 0}, "on_each_pair's_order": {"agree": 5, "disagree": 0, "too_close_to_tell": 1}, "mean_difference": -0.005, "mean_absolute_difference_as_percent_of_the_mean_size": 4.6, "mean_absolute_difference_in_changes_between_members_as_percent_of_their_mean_size": 5.4}, "rev-vdW-DF2 against r²SCAN+rVV10": {"on_each_member's_sign": {"agree": 4, "disagree": 0}, "on_each_pair's_order": {"agree": 5, "disagree": 0, "too_close_to_tell": 1}, "mean_difference": -0.055, "mean_absolute_difference_as_percent_of_the_mean_size": 13.7, "mean_absolute_difference_in_changes_between_members_as_percent_of_their_mean_size": 15.5}, "RPBE against r²SCAN+rVV10": {"on_each_member's_sign": {"agree": 4, "disagree": 0}, "on_each_pair's_order": {"agree": 4, "disagree": 2}, "mean_difference": -0.0375, "mean_absolute_difference_as_percent_of_the_mean_size": 22.3, "mean_absolute_difference_in_changes_between_members_as_percent_of_their_mean_size": 22.8}}}, {"quantity": "the largest rise on the whole way from the reactants to the products, any desorption included, in eV", "methods_and_checks": ["Plane-wave PAW DFT on slabs in VASP 6.6.1, with no zero-point terms. A learned potential proposed the structures, r²SCAN+rVV10 converged them, and any other method is a single point on those. This sort of step missed our check against measurements. Against a barrier that we estimated from the measured lifetime of SiH₃ on Si(001) and an assumed prefactor, with zero-point terms added and the lowest of our mechanisms, r²SCAN+rVV10 was 0.34 eV too low (36% of its size). On the same structures the error was 0.34 eV (37%) in HSE06-D3(BJ), 0.53 eV (56%) in rev-vdW-DF2, 0.40 eV (43%) in RPBE. These checks, and any counts of repeated searches, are from calculations in our DFT code, another code. On our DFT code's structures for 81 cases, VASP's barriers and energies differed from that code's by a mean 0.016 eV in r²SCAN+rVV10 (1.4% of their mean size), by 0.009 eV or less in HSE06-D3(BJ) and RPBE (under 1%), and by 0.031 eV in rev-vdW-DF2 (3%). In the 38 quickest of 64 cases that were repeated whole, r²SCAN+rVV10's values differed by a median 0.013 eV (1%). But three of those searches ended with another path or site, and had values up to fourfold, or 1.5 eV, apart. RPBE has no dispersion term, so can put a state that dispersion binds, as it does a large adsorbed molecule, far too high. The methods' agreement is therefore also counted without it."], "members": [{"member": "Al(CH₃)₂* → AlCH₃* + CH₃*, at two bonded surface atoms (Al–H and N–Al(CH₃)₂)", "r²SCAN+rVV10": 0.15, "HSE06-D3(BJ)": 0.16, "rev-vdW-DF2": 0.14, "RPBE": 0.21}, {"member": "GaCl₂* → GaCl* + Cl*, at two bonded surface atoms (Al–H and N–GaCl₂)", "note": "Its own record lists a doubt. ", "r²SCAN+rVV10": 0.19, "HSE06-D3(BJ)": 0.18, "rev-vdW-DF2": 0.14, "RPBE": 0.09}, {"member": "In(CH₃)₂* → InCH₃* + CH₃*, at two bonded surface atoms (Al–H and N–In(CH₃)₂)", "note": "Its own record lists a doubt. Its saddle is very loose, or another motion's.", "r²SCAN+rVV10": 0.09, "HSE06-D3(BJ)": 0.11, "rev-vdW-DF2": 0.1, "RPBE": 0.15}, {"member": "SiH₃* → SiH₂* + H*, at two bonded surface atoms (Al–H and N–SiH₃)", "r²SCAN+rVV10": 1.32, "HSE06-D3(BJ)": 1.28, "rev-vdW-DF2": 1.15, "RPBE": 1.15}], "agreement": {"margin": 0.03, "all methods but RPBE": {"on_each_member's_sign": {"agree": 4, "disagree": 0}, "on_each_pair's_order": {"agree": 5, "disagree": 0, "too_close_to_tell": 1}}, "all methods": {"on_each_member's_sign": {"agree": 4, "disagree": 0}, "on_each_pair's_order": {"agree": 4, "disagree": 2}}, "HSE06-D3(BJ) against r²SCAN+rVV10": {"on_each_member's_sign": {"agree": 4, "disagree": 0}, "on_each_pair's_order": {"agree": 5, "disagree": 0, "too_close_to_tell": 1}, "mean_difference": -0.005, "mean_absolute_difference_as_percent_of_the_mean_size": 4.6, "mean_absolute_difference_in_changes_between_members_as_percent_of_their_mean_size": 5.4}, "rev-vdW-DF2 against r²SCAN+rVV10": {"on_each_member's_sign": {"agree": 4, "disagree": 0}, "on_each_pair's_order": {"agree": 5, "disagree": 0, "too_close_to_tell": 1}, "mean_difference": -0.055, "mean_absolute_difference_as_percent_of_the_mean_size": 13.7, "mean_absolute_difference_in_changes_between_members_as_percent_of_their_mean_size": 15.5}, "RPBE against r²SCAN+rVV10": {"on_each_member's_sign": {"agree": 4, "disagree": 0}, "on_each_pair's_order": {"agree": 4, "disagree": 2}, "mean_difference": -0.0375, "mean_absolute_difference_as_percent_of_the_mean_size": 22.3, "mean_absolute_difference_in_changes_between_members_as_percent_of_their_mean_size": 22.8}}}, {"quantity": "the reaction energy, in eV", "methods_and_checks": ["Plane-wave PAW DFT on slabs in VASP 6.6.1, with no zero-point terms. A learned potential proposed the structures, r²SCAN+rVV10 converged them, and any other method is a single point on those. This sort of step missed our check against measurements. Against a barrier that we estimated from the measured lifetime of SiH₃ on Si(001) and an assumed prefactor, with zero-point terms added and the lowest of our mechanisms, r²SCAN+rVV10 was 0.34 eV too low (36% of its size). On the same structures the error was 0.34 eV (37%) in HSE06-D3(BJ), 0.53 eV (56%) in rev-vdW-DF2, 0.40 eV (43%) in RPBE. These checks, and any counts of repeated searches, are from calculations in our DFT code, another code. On our DFT code's structures for 81 cases, VASP's barriers and energies differed from that code's by a mean 0.016 eV in r²SCAN+rVV10 (1.4% of their mean size), by 0.009 eV or less in HSE06-D3(BJ) and RPBE (under 1%), and by 0.031 eV in rev-vdW-DF2 (3%). In the 38 quickest of 64 cases that were repeated whole, r²SCAN+rVV10's values differed by a median 0.013 eV (1%). But three of those searches ended with another path or site, and had values up to fourfold, or 1.5 eV, apart. RPBE has no dispersion term, so can put a state that dispersion binds, as it does a large adsorbed molecule, far too high. The methods' agreement is therefore also counted without it."], "members": [{"member": "Al(CH₃)₂* → AlCH₃* + CH₃*, at two bonded surface atoms (Al–H and N–Al(CH₃)₂)", "r²SCAN+rVV10": -0.58, "HSE06-D3(BJ)": -0.59, "rev-vdW-DF2": -0.58, "RPBE": -0.51}, {"member": "GaCl₂* → GaCl* + Cl*, at two bonded surface atoms (Al–H and N–GaCl₂)", "note": "Its value was withheld."}, {"member": "In(CH₃)₂* → InCH₃* + CH₃*, at two bonded surface atoms (Al–H and N–In(CH₃)₂)", "note": "Its own record lists a doubt.", "r²SCAN+rVV10": -0.47, "HSE06-D3(BJ)": -0.44, "rev-vdW-DF2": -0.41, "RPBE": -0.29}, {"member": "SiH₃* → SiH₂* + H*, at two bonded surface atoms (Al–H and N–SiH₃)", "r²SCAN+rVV10": 0.04, "HSE06-D3(BJ)": -0.09, "rev-vdW-DF2": -0.03, "RPBE": -0.08}], "agreement": {"margin": 0.03, "all methods but RPBE": {"on_each_member's_sign": {"agree": 2, "disagree": 1}, "on_each_pair's_order": {"agree": 3, "disagree": 0}}, "all methods": {"on_each_member's_sign": {"agree": 2, "disagree": 1}, "on_each_pair's_order": {"agree": 3, "disagree": 0}}, "HSE06-D3(BJ) against r²SCAN+rVV10": {"on_each_member's_sign": {"agree": 2, "disagree": 1}, "on_each_pair's_order": {"agree": 3, "disagree": 0}, "mean_difference": -0.0367, "mean_absolute_difference_as_percent_of_the_mean_size": 15.6, "mean_absolute_difference_in_changes_between_members_as_percent_of_their_mean_size": 25.8}, "rev-vdW-DF2 against r²SCAN+rVV10": {"on_each_member's_sign": {"agree": 2, "disagree": 0, "too_close_to_tell": 1}, "on_each_pair's_order": {"agree": 3, "disagree": 0}, "mean_difference": -0.00333, "mean_absolute_difference_as_percent_of_the_mean_size": 11.9, "mean_absolute_difference_in_changes_between_members_as_percent_of_their_mean_size": 21.0}, "RPBE against r²SCAN+rVV10": {"on_each_member's_sign": {"agree": 2, "disagree": 1}, "on_each_pair's_order": {"agree": 3, "disagree": 0}, "mean_difference": 0.0433, "mean_absolute_difference_as_percent_of_the_mean_size": 33.9, "mean_absolute_difference_in_changes_between_members_as_percent_of_their_mean_size": 48.4}}}]}